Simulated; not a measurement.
{"formula": "Zr4Nb2Au3C3", "space_group": "C2/c", "property": "Mössbauer parameters", "of": {"nucleus": "197Au"}, "method": {"name": "r²SCAN", "program": "dft", "known_error": "Those of linear gold(I) were 11 to 38% too small, and those of square-planar gold(III) up to 1.9 mm/s off, most of all where the measured one is near zero."}, "notes": ["Spin–orbit coupling is left out, which can move the gradients at and beside Au. In our tests it moved some heavy elements' by next to nothing, and Bi's in Bi₂Se₃ by over half.", "The line was fitted to shifts from −1.47 to +2.45 mm/s, so one outside that range may be further off."], "values": {"sites": {"Au1": {"isomer_shift_mm_per_s": null, "quadrupole_splitting_mm_per_s": -3.67, "Vzz_1e21_V_per_m2": -34.2, "asymmetry": 0.26, "Vzz_axis": "at 35° to its shortest bond (to Nb)"}, "Au2": {"isomer_shift_mm_per_s": null, "quadrupole_splitting_mm_per_s": -3.62, "Vzz_1e21_V_per_m2": -33.7, "asymmetry": 0.25, "Vzz_axis": "at 89° to its shortest bond (to Au)"}}}, "structure": {"cell": {"a": 9.858, "b": 5.694, "c": 14.317, "beta": 103.31}, "sites": [["Zr", "8f", 0.1155, 0.0783, 0.0962], ["Zr", "8f", 0.2154, 0.0862, 0.4038], ["Nb", "8f", 0.06, 0.4138, 0.9224], ["Au", "4e", 0, 0.8793, 0.25], ["Au", "8f", 0.1479, 0.4348, 0.2488], ["C", "4c", 0.25, 0.25, 0], ["C", "8f", 0.0819, 0.2544, 0.5]], "relaxed_in": "r²SCAN", "starting_structure": "a calculated one from the Open Quantum Materials Database"}, "ground_state": {"method": "r²SCAN", "program": "dft", "energy_above_hull_meV_per_atom": 62, "magnetic_order": "none"}, "notes_on_the_results": {"notes": ["The parameters are for atoms at rest. Velocities are for the γ ray of 77.3 keV. The splitting has the sign of eQVzz, for the ground level's tabulated quadrupole moment Q of +547 mb (Stone, IAEA, INDC(NDS)-0833, 2021). A site's number counts its element's sites in the structure's order.", "At Au1 the isomer shift comes out as +5.76 mm/s.", "At Au2 the isomer shift comes out as +5.65 mm/s.", "By Löwdin's projections in the DFT code, Au1's d orbitals hold 9.58 electrons, and dxy + dx²−y² − (dxz + dyz)/2 − dz² is +0.08, with z along the axis of Vzz; Au2's d orbitals hold 9.58 electrons, and dxy + dx²−y² − (dxz + dyz)/2 − dz² is +0.07, with z along the axis of Vzz. These counts move charge from anions to cations, so they compare only between sites with like neighbours, and to about 0.03 electron. A positive imbalance makes Vzz more positive, but uneven p orbitals, which aren't counted, often outweigh it.", "The isomer shift is against a source in Pt, from the density at the nucleus by a straight line that is fitted to the measured shifts of 12 sites. It misses those by nearly a fifth of their range, so the shift isn't given as a value."]}, "run_times": {"this_property": ["r²SCAN single point with electric field gradients (24 atoms, 484 k-points): 2.7 min on 16 vCPUs (Intel Xeon).", "r²SCAN single point with electric field gradients on a coarser k-mesh as a check (24 atoms, 243 k-points): 81 s on 4 vCPUs (Intel Xeon).", "r²SCAN single point (24 atoms, 243 k-points): 57 s on 16 vCPUs (Intel Xeon).", "Together these used 64 vCPU-minutes."]}}